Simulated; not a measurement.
{"formula": "YCoSi", "space_group": "P4/nmm", "property": "magnetic moments under pressure", "method": {"name": "r²SCAN, from cells of slightly less and more volume with the shape and atoms relaxed, at 0 K", "program": "dft", "known_error": "In our tests of r²SCAN on three strongly magnetic metals, the net moment's fall with pressure was within 12% of the measured one in two of them, but three times too small in YFe₂, and in 29 crystals whose d ln m/d ln V was 1 or more, another meta-GGA found no magnetic order in half, and typically differed by a factor of two in the rest."}, "notes": ["The remaining notes are on the crystal's structure and ground state.", "r²SCAN can give a metal moments that are too large, or that the real one lacks, and can choose the wrong order."], "caution": "The crystal's structure or ground state is in some doubt; see the notes after the results.", "values": {"log_moment_slope_with_log_volume": 2.08, "hydrostatic_bulk_modulus_GPa": 95.2}, "structure": {"origin_choice": 2, "cell": {"a": 4.018, "c": 6.519}, "sites": [["Y", "2c", 0.25, 0.25, 0.3148], ["Co", "2a", 0.75, 0.25, 0], ["Si", "2c", 0.25, 0.25, 0.8149]], "relaxed_in": "r²SCAN", "starting_structure": "a calculated one from the Open Quantum Materials Database"}, "ground_state": {"method": "r²SCAN", "program": "dft", "energy_above_hull_meV_per_atom": 0, "magnetic_order": "antiferromagnetic"}, "notes_on_the_results": {"notes": ["With 2% less and more volume (steps of 0.02 in ln V), and the shape and atoms relaxed, in the same magnetic order, the pressure changes by +2.01 and −1.80 GPa, which is a bulk modulus of 95.2 GPa. Each 1% of volume changes a by 0.29% and c by 0.42%.", "The integral of the spin density's size, which is 0.41 μB per atom, changes by −4.33% when squeezed and by +3.99% when stretched, so d ln m/d ln V is 2.08.", "The remaining notes are on the crystal's structure and ground state.", "In its magnetic order, a distortion strains the crystal by up to 1.0%, which is averaged out in the structure that is given."]}, "run_times": {"this_property": ["r²SCAN relaxation in a fixed cell, 8 runs (12 atoms, 420 k-points, spin-polarised): from 26 s (2 steps) to 49 s (4 steps) on 16 vCPUs (AMD EPYC), summing to 5.1 min."]}}